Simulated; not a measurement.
{"series": "Binding of L, with a charge of −1, to give Sn(IV) with 5 × L, at a net charge of −1", "what_changes": "the ligand L", "about": "These values are gathered from the members' own records, and the series may have further members that aren't given here. A pair of members is compared in the methods that have both. The methods disagree on it if two put it in opposite orders, each by more than any stated margin, and it's otherwise too close to tell if one is within that margin. Signs are counted likewise. A percentage is null where the mean size is within the margin. Agreement between methods doesn't show that they're right.", "quantities": [{"quantity": "log₁₀ K of binding, with 12 outer waters", "methods_and_checks": ["Single points in def2-TZVPD and SMD water, with any CCSD(T) in a local approximation (DLPNO) and near its basis limit, on B3LYP-D4's structures and vibrations of the lowest forms that a learned potential proposed, at 25 °C. Any CCSD(T) has ωB97M-V's outer waters. All methods share their arrangements, which scatter by about 6 kJ/mol a solute, so small differences between members may be chance. Against 553 binding constants that were measured, or follow from measured constants, ωB97M-V's values with 12 outer waters were 2.5 powers of ten off on average (50% of their mean size), with a mean error of +1.8. The other methods' average misses were: PBE0-D3(BJ) 3.3, r²SCAN-D4 2.9, CCSD(T) 2.5 (on 131). Between like-charged cases that differ only in the ion or the ligand, the 2741 changes were off by 67% of their measured mean size, and 92% of the 1754 of a power of ten or more had the right sign. Within one oxidation state, the 2708 changes were off by 67% of their measured mean size, and 92% of the 1736 of a power of ten or more had the right sign. The check of ωB97M-V, whose marks were 2 powers of ten, 50% and 85%, was missed."], "members": [{"member": "chloride, as Cl⁻", "note": "[SnCl₄(H₂O)₂] + Cl⁻ ⇌ [SnCl₅(H₂O)]⁻ + H₂O.", "ωB97M-V": -3.7, "PBE0-D3(BJ)": -4.0, "r²SCAN-D4": -5.1, "CCSD(T)": -2.7}, {"member": "fluoride, as F⁻", "note": "[SnF₄(H₂O)₂] + F⁻ ⇌ [SnF₅(H₂O)]⁻ + H₂O.", "ωB97M-V": 4.7, "PBE0-D3(BJ)": 3.2, "r²SCAN-D4": 3.4, "CCSD(T)": 6.2}], "agreement": {"margin": 0.5, "all methods": {"on_each_member's_sign": {"agree": 2, "disagree": 0}, "on_each_pair's_order": {"agree": 1, "disagree": 0}}, "PBE0-D3(BJ) against ωB97M-V": {"on_each_member's_sign": {"agree": 2, "disagree": 0}, "on_each_pair's_order": {"agree": 1, "disagree": 0}, "mean_difference": -0.9, "mean_absolute_difference_as_percent_of_the_mean_size": 21.4, "mean_absolute_difference_in_changes_between_members_as_percent_of_their_mean_size": 14.3}, "r²SCAN-D4 against ωB97M-V": {"on_each_member's_sign": {"agree": 2, "disagree": 0}, "on_each_pair's_order": {"agree": 1, "disagree": 0}, "mean_difference": -1.35, "mean_absolute_difference_as_percent_of_the_mean_size": 32.1, "mean_absolute_difference_in_changes_between_members_as_percent_of_their_mean_size": 1.2}, "CCSD(T) against ωB97M-V": {"on_each_member's_sign": {"agree": 2, "disagree": 0}, "on_each_pair's_order": {"agree": 1, "disagree": 0}, "mean_difference": 1.25, "mean_absolute_difference_as_percent_of_the_mean_size": 29.8, "mean_absolute_difference_in_changes_between_members_as_percent_of_their_mean_size": 6.0}}}, {"quantity": "log₁₀ K of binding, with no outer waters", "methods_and_checks": ["Single points in def2-TZVPD and SMD water, with any CCSD(T) in a local approximation (DLPNO) and near its basis limit, on B3LYP-D4's structures and vibrations of the lowest forms that a learned potential proposed, at 25 °C. Each species' form was chosen by ωB97M-V, allowing for outer waters, and so needn't be its lowest without them, or in another method. Against 553 binding constants that were measured, or follow from measured constants, ωB97M-V's values with no outer waters were 9.3 powers of ten off on average (185% of their mean size), with a mean error of +9.3. The other methods' average misses were: PBE0-D3(BJ) 10.0, r²SCAN-D4 10.1, LC-ωPBE-D3(BJ) 10.4, CCSD(T) 9.1 (on 188). Between like-charged cases that differ only in the ion or the ligand, the 2741 changes were off by 121% of their measured mean size, and 93% of the 1754 of a power of ten or more had the right sign. Within one oxidation state, the 2708 changes were off by 120% of their measured mean size, and 93% of the 1736 of a power of ten or more had the right sign. The check of ωB97M-V, whose marks were 2 powers of ten, 50% and 85%, was missed."], "members": [{"member": "chloride, as Cl⁻", "note": "[SnCl₄(H₂O)₂] + Cl⁻ ⇌ [SnCl₅(H₂O)]⁻ + H₂O.", "ωB97M-V": 10.3, "PBE0-D3(BJ)": 11.2, "r²SCAN-D4": 10.8, "LC-ωPBE-D3(BJ)": 10.6, "CCSD(T)": 11.3}, {"member": "fluoride, as F⁻", "note": "[SnF₄(H₂O)₂] + F⁻ ⇌ [SnF₅(H₂O)]⁻ + H₂O.", "ωB97M-V": 20.8, "PBE0-D3(BJ)": 20.8, "r²SCAN-D4": 21.8, "LC-ωPBE-D3(BJ)": 20.2, "CCSD(T)": 22.3}], "agreement": {"margin": 0.5, "all methods": {"on_each_member's_sign": {"agree": 2, "disagree": 0}, "on_each_pair's_order": {"agree": 1, "disagree": 0}}, "PBE0-D3(BJ) against ωB97M-V": {"on_each_member's_sign": {"agree": 2, "disagree": 0}, "on_each_pair's_order": {"agree": 1, "disagree": 0}, "mean_difference": 0.45, "mean_absolute_difference_as_percent_of_the_mean_size": 2.9, "mean_absolute_difference_in_changes_between_members_as_percent_of_their_mean_size": 8.6}, "r²SCAN-D4 against ωB97M-V": {"on_each_member's_sign": {"agree": 2, "disagree": 0}, "on_each_pair's_order": {"agree": 1, "disagree": 0}, "mean_difference": 0.75, "mean_absolute_difference_as_percent_of_the_mean_size": 4.8, "mean_absolute_difference_in_changes_between_members_as_percent_of_their_mean_size": 4.8}, "LC-ωPBE-D3(BJ) against ωB97M-V": {"on_each_member's_sign": {"agree": 2, "disagree": 0}, "on_each_pair's_order": {"agree": 1, "disagree": 0}, "mean_difference": -0.15, "mean_absolute_difference_as_percent_of_the_mean_size": 2.9, "mean_absolute_difference_in_changes_between_members_as_percent_of_their_mean_size": 8.6}, "CCSD(T) against ωB97M-V": {"on_each_member's_sign": {"agree": 2, "disagree": 0}, "on_each_pair's_order": {"agree": 1, "disagree": 0}, "mean_difference": 1.25, "mean_absolute_difference_as_percent_of_the_mean_size": 8.0, "mean_absolute_difference_in_changes_between_members_as_percent_of_their_mean_size": 4.8}}}, {"quantity": "the product's shortest bond from the centre to that ligand, in Å", "methods_and_checks": ["B3LYP-D4 in C-PCM water, with no outer waters. Each species' form was chosen by ωB97M-V, allowing for outer waters, and so needn't be its lowest without them, or in another method."], "members": [{"member": "chloride, as Cl⁻", "note": "In [SnCl₅(H₂O)]⁻.", "B3LYP-D4": 2.434}, {"member": "fluoride, as F⁻", "note": "In [SnF₅(H₂O)]⁻.", "B3LYP-D4": 1.985}]}]}